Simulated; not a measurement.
{"formula": "Mg14FeSn", "space_group": "Amm2", "property": "magnetic ground state among collinear orders", "method": {"name": "r²SCAN", "program": "dft", "known_error": "On metals of V to Ni other than oxides and halides in our tests, it told rightly whether a magnet has a net moment or is an antiferromagnet in 82 of 96, made strong magnets' net moments 14% too large on average, and gave moments to 13 of 22 that have no magnetic order. Its competing phases and elements may have used any of our builds. Put on one zero, their energies agreed within 0.13 meV per atom in nine of ten, but about one magnetic run in fifty ended in another state."}, "notes": ["The moments are spins alone, and a site's is that within a sphere whose radius is about 0.4 of its atom's shortest bond.", "The values with spin–orbit coupling rest on a further run, with no atom moved and the spins started along c. All the others leave it out.", "r²SCAN puts the magnetic metals Cr, Fe and Co too low in energy beside many of their compounds, so one that has been made can seem unstable, most of all where that element is among its competing phases.", "Plain r²SCAN's moments in the antiferromagnetic metals that we tested were about right where the measured ones are large, but 1 to 2 μB too high where those are about 2 μB or less. Plain r²SCAN also gives moments, small or large, to many metals that have no magnetic order."], "caution": "Some of these results are doubtful; see the notes after them.", "values": {"magnetic_order": "antiferromagnetic", "kind_of_order_is_decided_in_this_method": true, "net_moment_μB_per_formula_unit": 0.0, "site_moments_μB": {"Fe": [3.08, -3.08]}, "with_spin_orbit": {"sizes_of_spin_moments_μB": {"Fe": 3.08}}, "without_it_on_the_same_k_points": {"sizes_of_spin_moments_μB": {"Fe": 3.08}}, "list_of_orders": [{"order": "the ground state's order (spins opposed in none of the Fe–Fe pairs at 6.28 Å and all at 10.13 Å)", "energy_meV_per_magnetic_atom": -12.4}, {"order": "parallel spins", "energy_meV_per_magnetic_atom": 0}, {"order": "spins opposed in all of the Fe–Fe pairs at 6.28 Å and all at 10.13 Å", "energy_meV_per_magnetic_atom": 2.1}, {"order": "spins opposed in half of the Fe–Fe pairs at 6.28 Å and all at 10.13 Å", "energy_meV_per_magnetic_atom": 26}]}, "structure": {"cell": {"a": 10.142, "b": 6.311, "c": 10.823}, "sites": [["Mg", "2a", 0, 0, 0], ["Mg", "2a", 0, 0, 0.4996], ["Mg", "4c", 0.2475, 0, 0.6701], ["Mg", "4c", 0.2547, 0, 0.1655], ["Mg", "4d", 0, 0.2484, 0.2519], ["Mg", "4e", 0.5, 0.25, 0.746], ["Mg", "8f", 0.2608, 0.2434, 0.9205], ["Fe", "2b", 0.5, 0, 0.9938], ["Sn", "2b", 0.5, 0, 0.5008]], "relaxed_in": "r²SCAN", "starting_structure": "a calculated one from the Alexandria database"}, "ground_state": {"method": "r²SCAN", "program": "dft", "energy_above_hull_meV_per_atom": 100}, "notes_on_the_results": {"notes": ["By their coarse meshes of k-points, the list's energies can be several meV off.", "Spins are parallel out to 6.31 Å, and opposed in all of the Fe–Fe pairs at 10.14 Å and in none at 10.82 Å. The spins form alternating (100) layers, 10.1 Å apart. With its spins parallel, the net moment is 2.74 μB per formula unit, which counts the spin outside the spheres too.", "This is the lowest state found from seven collinear starts. The list's distances and energies, per Fe, are from rougher runs with fewer k-points, on the structure relaxed from parallel spins. With the two compared states relaxed and with the full k-points, this state lies 19.1 meV per Fe below parallel spins. The list leaves out further states, from +31 up."]}}